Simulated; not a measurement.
{"formula": "SrSn3", "space_group": "R-3m", "property": "orbital make-up of the electronic states", "method": {"name": "r²SCAN, with Löwdin's projections of the states", "program": "our DFT code", "known_error": "In our tests on 61 crystals, our DFT code and VASP agreed within 0.05 eV on a centre and 1 point on a share nine times in ten, but another choice of orbitals often changes a share by 10 to 60% of itself, and typically moves a centre by 0.1 eV, or by 0.3 for an early metal's d and 0.7 for a metal's p."}, "notes": ["Our DFT code projects the states on free atoms' orbitals, made orthogonal by Löwdin's method, and our own script averages over energy, so counts and shares are approximate.", "A shell's centre is the mean energy of the middle 80% of its filled states, over all its element's atoms, and its marks are the means around their 10% and 90% points. Its count includes its share of the bonds, so a formally empty shell has one too.", "Energies are from the Fermi level, and states are counted down to −17 eV. A shell may have gaps between its marks, so its centre is a mean and needn't be a level. Weight in a distant band can pull a mark far out, and the centre too.", "Densities of states are of both spins, and are converged to about 5%, except beside narrow peaks and in dips. Those at the Fermi level are averaged over about 0.1 eV, so beside a steep edge they take in its tail.", "The rest of the states lies in shells that aren't named, such as most elements' outer s, or in no orbital, as between the atoms. Most metals' empty p shells aren't projected on, so their neighbours' counts and shares take in part of that weight.", "The empty d shell of Sr is projected on for the shares, and not for the counts.", "The d shell of Sr is wide enough to take in part of the neighbours' states, so its weight at the Fermi level can be too high.", "These states are calculated without spin–orbit coupling, which would split Sn 5p.", "The remaining notes are on the crystal's structure and ground state.", "r²SCAN puts grey tin, the reference for Sn, about 0.1 eV per atom too far below white tin, the metal (against the real difference in Mehl et al., arXiv:2010.07168). So a metal's formation energy can be about 0.1 eV too high for each Sn atom, as our fit to measured intermetallics also finds, with a wide scatter. That changes its energy above the hull only where elemental Sn is a competing phase."], "values": {"filled_shells": {"Sn 5s": {"electrons_per_atom": 1.7, "centre_eV": -6.82, "lower_mark_eV": -9.8, "upper_mark_eV": -2.5}, "Sn 5p": {"electrons_per_atom": 2.7, "centre_eV": -2.6, "lower_mark_eV": -7.2, "upper_mark_eV": -0.6}}, "states_at_the_fermi_level_per_eV_per_atom": 0.41, "mean_states_per_eV_per_atom_in_ranges_from_the_fermi_level": {"−1.5 to 0 eV": 0.47, "−0.3 to 0 eV": 0.44, "0 to 0.3 eV": 0.36, "0 to 1.5 eV": 0.46}, "shares_at_the_fermi_level_percent": {"Sn 5p": 68, "Sr 4d": 19, "Sn 5s": 10, "the rest": 4}, "states_at_the_fermi_level_per_eV_per_atom_of_its_element": {"Sr 4d": 0.3, "Sn 5s": 0.055, "Sn 5p": 0.37}}, "structure": {"cell": {"a": 6.918, "c": 34.377}, "sites": [["Sr", "6c", 0, 0, 0.138], ["Sr", "6c", 0, 0, 0.2969], ["Sn", "18h", 0.1451, 0.8549, 0.4519], ["Sn", "18h", 0.1556, 0.8444, 0.0464]], "relaxed_in": "r²SCAN", "starting_structure": "a calculated one from the Materials Project"}, "ground_state": {"method": "r²SCAN", "program": "our DFT code", "energy_above_hull_meV_per_atom": 63, "magnetic_order": "none"}, "notes_on_the_results": {"notes": ["Within 1.5 eV of the Fermi level the density of states, per eV and atom and averaged over about 0.1 eV, is highest (0.67) at the upper end of that range. Within 1.5 eV of the Fermi level it is lowest (0.32) at +0.25 eV."]}, "run_times": {"this_property": ["Our DFT code, r²SCAN single point with density of states, 2 runs (16 atoms, 6×6×6 k-mesh, 11×11×11 k-mesh for the density of states): 43 to 55 s each on 16 vCPUs (AMD EPYC).", "Of these, the runs added for the analysis of the shells (methods run: r²SCAN) used 15 vCPU-minutes.", "Of these, the runs added for the analysis of the Fermi level (methods run: r²SCAN) used 11 vCPU-minutes.", "A calculation may also rest on runs that weren't added for it."]}}